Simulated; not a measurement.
{"material": "Y₃Ge₅ on AlGaN₂(10-10)", "family": "contacts to nitride semiconductors", "design": {"semiconductor": "AlGaN2", "face": "(10-10)", "contact": "Y3Ge5"}, "name": "Y₃Ge₅ on AlGaN₂(10-10)", "semiconductor": "AlGaN2", "semiconductor_face": "(10-10)", "contact": "Y3Ge5", "contact_structure": "AlB₂ type with ordered vacancies", "contact_space_group": "P-62m", "spin": "none, so any magnetic order is left out", "terminating_element": null, "segregated_element": null, "method": "Periodic cells of alternating semiconductor and contact, each with two interfaces and its own orientation of the contact, which takes the strain. The learned potential PET-MAD chose each cell's endings and arrangement. Our DFT code then relaxed all but the semiconductor's middle in r²SCAN (PAW, 480 eV). A barrier joins r²SCAN's Fermi level to the bulk's HSE06 band edges through the electrostatic potential in that middle, with spin–orbit coupling in the valence edge. It is the named face's, and the interface energy is the mean of that face's and the opposite one's. The interface energy is against the bulk semiconductor and the strained contact, whose strain energy is the learned potential's, at the chemical potentials given, which are in the middle of any range that is left free, and against the pure element for any added atoms. That with no reservoir has each cell at the potentials that favour it least, of those that the two crystals allow with the difference between the two mixed elements held as given. A relaxation has settled once its forces are under 0.12 eV/Å and the next step promises under 0.03 eV, or once they are under 0.35 eV/Å and two steps have gained under 0.03 eV.", "check_against_measurements": {"summary": "This method failed its comparison with measurements on such contacts. Against published electron barriers of 13 contacts on GaN and AlN, it was 1.16 eV off (root mean square), though studies of n-type and p-type layers differ by more than that among themselves. Within one study, the difference between two contacts was 1.00 eV off, which is worse than the 0.42 eV of predicting none. AlGaN₂, BN, most compounds and interface energies are unchecked. That comparison came before the search was made to favour stoichiometric faces, and a rerun of most of its cases was still worse than predicting none. The calculated gaps of GaN and AlN are 3.15 and 5.61 eV, against a measured 3.43 (Liu et al., MRS Proceedings) and 6.02 (Physical Review B 82, 075208, 2010). So these values are this method's, and aren't known to be a real contact's.", "properties": {}}, "notes": ["this face is nonpolar, but the ordered crystal's two sides differ, so the barrier is one side's, and is rough, as the potential's slope in the semiconductor's middle is followed in a straight line to the face", "every interface is clean and at 0 K; the search lets the outer 3 to 4 Å of each crystal mix, which for a reactive metal can take up most or all of the contact, as that may be only 11 Å thick", "the search is short and can miss the lowest arrangement, and the barriers have no image lowering or band bending", "the k-mesh is shifted to leave out the zone's centre, so states at a band's very edge aren't sampled; a negative barrier means that the Fermi level lies in the band, and its size is rough", "VASP supplied the band edges' small steps from the k-mesh to the true extrema, and the spin–orbit shift", "the two mixed elements' chemical potentials differ as the energies of formation of AlN and GaN do, or as nearly as the contact allows", "in choosing the cells, any more or less N than a stoichiometric face has was priced at whichever end of the semiconductor's range of chemical potentials favours it least", "AlGaN₂ is an ordered crystal, which stands for the alloy with equal parts"], "electron_barrier_eV": 1.6, "hole_barrier_eV": 2.58, "hse06_band_gap_eV": 4.18, "interface_energy_J_per_m2": 0.72, "interface_energy_with_no_reservoir_J_per_m2": 0.95, "values_are": "means over the cells", "cells_without_a_result": 0, "barrier_standard_error_eV": 0.19, "barrier_standard_error_is": "from the 0.27 eV by which such a contact's cells usually scatter", "chemical_potentials_against_the_elements_eV": {"Al": -2.6, "Ga": -0.65, "N": -0.65, "Y": -1.02, "Ge": -0.61}, "cells": [{"contact_face": "(11-21)", "contact_strains_percent": [5.3, -5.8], "area_angstrom2": 64.1, "formula": "Al36Ga36Ge22N72Y15", "electron_barrier_eV": 1.66, "hole_barrier_eV": 2.52, "interface_energy_J_per_m2": 0.72, "rough_electron_barrier_at_the_opposite_face_eV": 1.36, "k_mesh": [4, 4, 1], "largest_force_eV_per_angstrom": 0.078, "relaxation_settled": true, "thickest_mixed_layer_angstrom": 0.0, "contact_atoms": 37, "contact_atoms_over_3.6_angstrom_from_the_semiconductors": 24, "structure_from_the_learned_potential": {"lattice_angstrom": [[6.291, 5.098, 0.0], [-6.291, 5.098, 0.0], [5.556, -0.359, 37.702]], "species": ["Ge", "Y", "Y", "Y", "Ge", "Ge", "Ge", "Ge", "Ge", "Y", "Y", "Y", "N", "Al", "N", "N", "N", "Al", "Al", "Al", "N", "Ga", "N", "Ga", "N", "Ga", "N", "Ga", "N", "Al", "Al", "N", "N", "Al", "Al", "N", "N", "N", "N", "N", "Ga", "Ga", "Ga", "Ga", "Al", "N", "Al", "N", "Al", "N", "Al", "N", "Ga", "N", "Ga", "N", "Ga", "N", "Ga", "N", "Al", "N", "Al", "N", "Al", "N", "Al", "N", "Ga", "N", "Ga", "N", "Ga", "N", "Ga", "N", "Al", "N", "Al", "N", "Al", "N", "Al", "N", "Ga", "N", "Ga", "N", "Ga", "N", "Ga", "N", "Al", "N", "Al", "N", "Al", "N", "Al", "N", "Ga", "N", "Ga", "N", "Ga", "N", "Ga", "N", "Al", "N", "Al", "N", "Al", "N", "Al", "N", "Ga", "N", "Ga", "N", "Ga", "N", "Ga", "N", "Al", "Al", "Al", "Al", "N", "N", "N", "N", "N", "N", "N", "Ga", "Ga", "Ga", "N", "Ga", "Al", "Al", "Al", "N", "N", "N", "Al", "N", "N", "N", "N", "N", "Ga", "Ga", "Ga", "Ga", "Y", "Y", "Y", "Ge", "Ge", "Ge", "Ge", "Ge", "Ge", "Y", "Y", "Y", "Ge", "Ge", "Ge", "Ge", "Ge", "Ge", "Ge", "Y", "Y", "Y", "Ge", "Ge", "Ge"], "cartesian_positions_angstrom": [[-0.168, 2.117, -15.592], [3.887, 4.94, -15.901], [-4.476, 4.95, -15.913], [-0.324, 4.994, -15.851], [-2.514, 7.144, -15.58], [1.778, 7.139, -15.529], [-0.304, 0.392, -13.869], [-2.391, 5.538, -13.735], [1.815, 5.556, -13.618], [-0.319, 7.784, -13.523], [-2.321, 2.675, -13.419], [1.759, 2.642, -13.252], [0.038, 3.177, -11.486], [-0.02, 10.19, -11.323], [-3.108, 3.201, -11.368], [3.093, 3.19, -11.408], [-0.018, 8.309, -11.375], [0.031, 5.042, -11.314], [-3.106, 5.074, -11.292], [3.09, 5.055, -11.285], [-4.715, 5.688, -10.48], [1.582, 7.641, -10.503], [4.691, 5.684, -10.472], [-1.61, 7.646, -10.484], [-1.535, 5.676, -10.435], [-1.523, 2.557, -10.444], [1.554, 5.677, -10.387], [1.555, 2.558, -10.367], [1.575, 8.298, -8.668], [-4.716, 5.084, -8.617], [4.708, 5.093, -8.614], [-1.585, 8.301, -8.661], [-1.555, 3.207, -8.641], [-1.557, 5.101, -8.596], [1.566, 5.112, -8.569], [1.564, 3.215, -8.595], [-0.001, 0.572, -7.737], [-3.147, 5.672, -7.732], [3.152, 5.68, -7.714], [-0.005, 5.685, -7.7], [-0.001, 7.65, -7.734], [3.143, 7.646, -7.73], [-3.135, 7.638, -7.707], [-0.008, 2.534, -7.692], [-0.001, 5.108, -5.882], [-0.001, 3.212, -5.902], [-3.145, 5.103, -5.892], [-3.146, 3.211, -5.92], [3.148, 5.107, -5.887], [3.146, 3.212, -5.91], [0.0, 0.003, -5.894], [-0.0, 8.308, -5.921], [-1.573, 2.55, -4.994], [4.718, 5.681, -4.994], [1.573, 7.647, -4.994], [1.573, 5.681, -4.994], [1.573, 2.55, -4.994], [-4.718, 5.681, -4.994], [-1.573, 7.647, -4.994], [-1.573, 5.681, -4.994], [1.573, 5.109, -3.178], [1.573, 3.217, -3.178], [-1.573, 5.109, -3.178], [-1.573, 3.217, -3.178], [4.718, 5.109, -3.178], [-1.573, 8.314, -3.178], [-4.718, 5.109, -3.178], [1.573, 8.314, -3.178], [0.0, 2.55, -2.27], [0.0, 0.584, -2.27], [-3.145, 2.55, -2.27], [3.145, 5.681, -2.27], [3.145, 2.55, -2.27], [-3.145, 5.681, -2.27], [0.0, 7.647, -2.27], [0.0, 5.681, -2.27], [3.145, 5.109, -0.454], [3.145, 3.217, -0.454], [0.0, 5.109, -0.454], [0.0, 3.217, -0.454], [0.0, 0.012, -0.454], [0.0, 8.314, -0.454], [-3.145, 5.109, -0.454], [-3.145, 3.217, -0.454], [1.573, 2.55, 0.454], [-4.718, 5.681, 0.454], [-1.573, 2.55, 0.454], [4.718, 5.681, 0.454], [-1.573, 7.647, 0.454], [-1.573, 5.681, 0.454], [1.573, 7.647, 0.454], [1.573, 5.681, 0.454], [4.718, 5.109, 2.27], [-1.573, 8.314, 2.27], [1.573, 5.109, 2.27], [1.573, 3.217, 2.27], [-4.718, 5.109, 2.27], [1.573, 8.314, 2.27], [-1.573, 5.109, 2.27], [-1.573, 3.217, 2.27], [3.145, 2.55, 3.178], [-3.145, 5.681, 3.178], [0.0, 2.55, 3.178], [0.0, 0.584, 3.178], [0.0, 7.647, 3.178], [0.0, 5.681, 3.178], [-3.145, 2.55, 3.178], [3.145, 5.681, 3.178], [0.0, 0.012, 4.994], [0.0, 8.314, 4.994], [3.145, 5.109, 4.994], [3.145, 3.217, 4.994], [-3.145, 5.109, 4.994], [-3.145, 3.217, 4.994], [0.0, 5.109, 4.994], [0.0, 3.217, 4.994], [-1.573, 7.654, 5.896], [-1.569, 5.69, 5.892], [1.574, 2.555, 5.896], [-4.722, 5.689, 5.892], [1.573, 7.645, 5.892], [1.574, 5.682, 5.915], [-1.573, 2.548, 5.892], [4.716, 5.683, 5.915], [-4.727, 5.11, 7.684], [-1.563, 5.111, 7.685], [1.577, 5.111, 7.729], [4.715, 5.111, 7.729], [-1.576, 3.214, 7.723], [1.576, 8.311, 7.722], [-1.573, 8.316, 7.731], [1.573, 3.219, 7.731], [-3.146, 5.699, 8.551], [0.008, 0.584, 8.625], [-0.008, 5.681, 8.625], [3.146, 7.619, 8.609], [-0.005, 2.544, 8.609], [0.005, 7.641, 8.608], [3.146, 5.668, 8.667], [-3.145, 7.665, 8.623], [-3.145, 5.083, 10.298], [-0.038, 5.119, 10.439], [-6.252, 5.118, 10.439], [-3.145, 3.195, 10.45], [-0.005, 3.225, 10.45], [0.006, 8.321, 10.45], [3.147, 5.145, 10.522], [3.145, 3.25, 10.51], [-1.657, 5.691, 11.284], [-4.635, 5.69, 11.286], [4.77, 5.697, 11.37], [1.521, 5.697, 11.369], [1.577, 7.657, 11.364], [-1.575, 2.561, 11.366], [1.551, 2.51, 11.284], [-1.552, 7.608, 11.284], [-3.145, 5.635, 13.196], [5.41, 5.64, 13.579], [0.89, 5.639, 13.58], [1.307, 8.504, 13.712], [-1.302, 3.405, 13.713], [-1.231, 7.942, 13.939], [1.239, 2.845, 13.946], [3.148, 7.066, 15.063], [-3.143, 5.754, 16.826], [3.146, 3.609, 16.268], [1.034, 8.692, 16.596], [-1.038, 3.59, 16.59], [5.02, 5.771, 16.804], [1.277, 5.786, 16.788], [-0.977, 6.54, 15.977], [0.974, 1.441, 15.981], [-3.171, 4.217, 18.773], [1.078, 4.304, 18.788], [5.246, 4.31, 18.836], [3.149, 6.418, 19.11], [1.08, 1.382, 19.094], [-1.071, 6.478, 19.079], [-1.039, 3.35, 19.927], [1.031, 8.364, 20.059], [-3.124, 7.607, 21.018]]}, "structure_relaxed_in_r2scan": {"lattice_angstrom": [[6.291, 5.098, 0.0], [-6.291, 5.098, 0.0], [5.565, -0.276, 37.627]], "species": ["Ge", "Y", "Y", "Y", "Ge", "Ge", "Ge", "Ge", "Ge", "Y", "Y", "Y", "N", "Al", "N", "N", "N", "Al", "Al", "Al", "N", "Ga", "N", "Ga", "N", "Ga", "N", "Ga", "N", "Al", "Al", "N", "N", "Al", "Al", "N", "N", "N", "N", "N", "Ga", "Ga", "Ga", "Ga", "Al", "N", "Al", "N", "Al", "N", "Al", "N", "Ga", "N", "Ga", "N", "Ga", "N", "Ga", "N", "Al", "N", "Al", "N", "Al", "N", "Al", "N", "Ga", "N", "Ga", "N", "Ga", "N", "Ga", "N", "Al", "N", "Al", "N", "Al", "N", "Al", "N", "Ga", "N", "Ga", "N", "Ga", "N", "Ga", "N", "Al", "N", "Al", "N", "Al", "N", "Al", "N", "Ga", "N", "Ga", "N", "Ga", "N", "Ga", "N", "Al", "N", "Al", "N", "Al", "N", "Al", "N", "Ga", "N", "Ga", "N", "Ga", "N", "Ga", "N", "Al", "Al", "Al", "Al", "N", "N", "N", "N", "N", "N", "N", "Ga", "Ga", "Ga", "N", "Ga", "Al", "Al", "Al", "N", "N", "N", "Al", "N", "N", "N", "N", "N", "Ga", "Ga", "Ga", "Ga", "Y", "Y", "Y", "Ge", "Ge", "Ge", "Ge", "Ge", "Ge", "Y", "Y", "Y", "Ge", "Ge", "Ge", "Ge", "Ge", "Ge", "Ge", "Y", "Y", "Y", "Ge", "Ge", "Ge"], "cartesian_positions_angstrom": [[-0.273, 2.13, -15.508], [3.866, 4.951, -15.896], [-4.484, 4.954, -15.952], [-0.33, 4.98, -15.843], [-2.446, 7.138, -15.603], [1.786, 7.124, -15.537], [-0.318, 0.361, -13.861], [-2.471, 5.537, -13.74], [1.819, 5.567, -13.57], [-0.324, 7.753, -13.532], [-2.366, 2.698, -13.434], [1.75, 2.681, -13.282], [0.042, 3.2, -11.464], [-0.018, 10.189, -11.332], [-3.105, 3.222, -11.349], [3.092, 3.21, -11.39], [-0.015, 8.311, -11.375], [0.05, 5.063, -11.308], [-3.1, 5.096, -11.314], [3.086, 5.078, -11.301], [-4.715, 5.694, -10.471], [1.586, 7.65, -10.504], [4.696, 5.69, -10.463], [-1.608, 7.655, -10.49], [-1.528, 5.687, -10.428], [-1.522, 2.567, -10.455], [1.563, 5.69, -10.358], [1.558, 2.568, -10.379], [1.575, 8.306, -8.653], [-4.715, 5.092, -8.631], [4.708, 5.101, -8.627], [-1.581, 8.306, -8.649], [-1.554, 3.21, -8.63], [-1.555, 5.107, -8.609], [1.569, 5.116, -8.57], [1.567, 3.216, -8.586], [0.0, 0.578, -7.731], [-3.144, 5.678, -7.727], [3.155, 5.686, -7.704], [-0.004, 5.689, -7.69], [0.001, 7.652, -7.737], [3.144, 7.65, -7.734], [-3.134, 7.642, -7.712], [-0.006, 2.539, -7.696], [-0.002, 5.109, -5.887], [-0.001, 3.213, -5.894], [-3.146, 5.104, -5.901], [-3.145, 3.211, -5.912], [3.149, 5.108, -5.892], [3.147, 3.212, -5.902], [-0.0, 0.005, -5.902], [-0.001, 8.309, -5.912], [-1.573, 2.55, -4.994], [4.718, 5.681, -4.994], [1.573, 7.647, -4.994], [1.573, 5.681, -4.994], [1.573, 2.55, -4.994], [-4.718, 5.681, -4.994], [-1.573, 7.647, -4.994], [-1.573, 5.681, -4.994], [1.573, 5.109, -3.178], [1.573, 3.217, -3.178], [-1.573, 5.109, -3.178], [-1.573, 3.217, -3.178], [4.718, 5.109, -3.178], [-1.573, 8.314, -3.178], [-4.718, 5.109, -3.178], [1.573, 8.314, -3.178], [0.0, 2.55, -2.27], [0.0, 0.584, -2.27], [-3.145, 2.55, -2.27], [3.145, 5.681, -2.27], [3.145, 2.55, -2.27], [-3.145, 5.681, -2.27], [0.0, 7.647, -2.27], [0.0, 5.681, -2.27], [3.145, 5.109, -0.454], [3.145, 3.217, -0.454], [0.0, 5.109, -0.454], [0.0, 3.217, -0.454], [0.0, 0.012, -0.454], [0.0, 8.314, -0.454], [-3.145, 5.109, -0.454], [-3.145, 3.217, -0.454], [1.573, 2.55, 0.454], [-4.718, 5.681, 0.454], [-1.573, 2.55, 0.454], [4.718, 5.681, 0.454], [-1.573, 7.647, 0.454], [-1.573, 5.681, 0.454], [1.573, 7.647, 0.454], [1.573, 5.681, 0.454], [4.718, 5.109, 2.27], [-1.573, 8.314, 2.27], [1.573, 5.109, 2.27], [1.573, 3.217, 2.27], [-4.718, 5.109, 2.27], [1.573, 8.314, 2.27], [-1.573, 5.109, 2.27], [-1.573, 3.217, 2.27], [3.145, 2.55, 3.178], [-3.145, 5.681, 3.178], [0.0, 2.55, 3.178], [0.0, 0.584, 3.178], [0.0, 7.647, 3.178], [0.0, 5.681, 3.178], [-3.145, 2.55, 3.178], [3.145, 5.681, 3.178], [0.0, 0.012, 4.994], [0.0, 8.314, 4.994], [3.145, 5.109, 4.994], [3.145, 3.217, 4.994], [-3.145, 5.109, 4.994], [-3.145, 3.217, 4.994], [0.0, 5.109, 4.994], [0.0, 3.217, 4.994], [-1.574, 7.653, 5.903], [-1.569, 5.69, 5.884], [1.574, 2.555, 5.903], [-4.722, 5.691, 5.884], [1.573, 7.646, 5.9], [1.575, 5.685, 5.906], [-1.573, 2.549, 5.9], [4.716, 5.685, 5.906], [-4.727, 5.116, 7.688], [-1.563, 5.116, 7.689], [1.577, 5.115, 7.73], [4.714, 5.115, 7.73], [-1.574, 3.219, 7.72], [1.575, 8.316, 7.719], [-1.575, 8.319, 7.723], [1.575, 3.222, 7.723], [-3.146, 5.706, 8.542], [0.006, 0.594, 8.61], [-0.005, 5.691, 8.611], [3.145, 7.625, 8.617], [0.0, 2.551, 8.62], [0.0, 7.648, 8.619], [3.146, 5.678, 8.653], [-3.146, 7.671, 8.637], [-3.146, 5.096, 10.305], [-0.032, 5.13, 10.439], [-6.258, 5.128, 10.436], [-3.145, 3.209, 10.439], [0.009, 3.236, 10.439], [-0.009, 8.332, 10.436], [3.146, 5.158, 10.526], [3.144, 3.262, 10.49], [-1.649, 5.69, 11.265], [-4.643, 5.695, 11.268], [4.77, 5.724, 11.354], [1.524, 5.723, 11.356], [1.566, 7.689, 11.368], [-1.567, 2.591, 11.366], [1.563, 2.518, 11.316], [-1.564, 7.615, 11.32], [-3.13, 5.622, 13.219], [5.435, 5.67, 13.553], [0.893, 5.672, 13.565], [1.27, 8.515, 13.706], [-1.263, 3.411, 13.712], [-1.294, 7.998, 13.865], [1.299, 2.888, 13.896], [3.17, 7.054, 15.11], [-3.135, 5.721, 16.826], [3.139, 3.644, 16.303], [1.087, 8.673, 16.588], [-1.105, 3.581, 16.605], [5.139, 5.715, 16.76], [1.138, 5.768, 16.758], [-1.049, 6.633, 15.908], [1.049, 1.527, 15.953], [-3.357, 4.192, 18.826], [1.154, 4.266, 18.726], [5.303, 4.286, 18.795], [3.176, 6.434, 19.009], [1.028, 1.377, 19.039], [-1.05, 6.474, 18.999], [-1.08, 3.484, 19.769], [1.046, 7.822, 20.733], [-3.127, 7.735, 20.782]]}}, {"contact_face": "(11-21)", "contact_strains_percent": [5.3, -5.8], "area_angstrom2": 64.1, "formula": "Al36Ga36Ge22N72Y15", "electron_barrier_eV": 1.54, "hole_barrier_eV": 2.65, "interface_energy_J_per_m2": 0.72, "rough_electron_barrier_at_the_opposite_face_eV": 1.27, "k_mesh": [4, 4, 1], "largest_force_eV_per_angstrom": 0.084, "relaxation_settled": true, "thickest_mixed_layer_angstrom": 0.0, "contact_atoms": 37, "contact_atoms_over_3.6_angstrom_from_the_semiconductors": 24, "structure_from_the_learned_potential": {"lattice_angstrom": [[6.291, 5.098, 0.0], [-6.291, 5.098, 0.0], [0.474, 0.381, 37.67]], "species": ["Ge", "Y", "Y", "Y", "Ge", "Ge", "Ge", "Ge", "Ge", "Ge", "Y", "Y", "Y", "N", "N", "N", "N", "Al", "Al", "Al", "Al", "N", "Ga", "Ga", "N", "Ga", "N", "Ga", "N", "N", "Al", "N", "N", "Al", "Al", "N", "Al", "N", "N", "N", "N", "Ga", "Ga", "Ga", "Ga", "Al", "N", "Al", "N", "Al", "N", "Al", "N", "Ga", "N", "Ga", "N", "Ga", "N", "Ga", "N", "Al", "N", "Al", "N", "Al", "N", "Al", "N", "Ga", "N", "Ga", "N", "Ga", "N", "Ga", "N", "Al", "N", "Al", "N", "Al", "N", "Al", "N", "Ga", "N", "Ga", "N", "Ga", "N", "Ga", "N", "Al", "N", "Al", "N", "Al", "N", "Al", "N", "Ga", "N", "Ga", "N", "Ga", "N", "Ga", "N", "Al", "N", "Al", "N", "Al", "N", "Al", "N", "Ga", "N", "Ga", "N", "Ga", "N", "Ga", "N", "Al", "Al", "Al", "Al", "N", "N", "N", "N", "N", "N", "N", "Ga", "Ga", "Ga", "N", "Ga", "Al", "Al", "Al", "N", "N", "N", "Al", "N", "N", "N", "Ga", "Ga", "N", "N", "Ga", "Ga", "Y", "Y", "Y", "Ge", "Ge", "Ge", "Ge", "Ge", "Y", "Y", "Y", "Ge", "Ge", "Ge", "Ge", "Ge", "Ge", "Ge", "Y", "Y", "Y", "Ge", "Ge", "Ge"], "cartesian_positions_angstrom": [[0.617, 3.264, -16.497], [-3.71, 5.979, -16.055], [4.769, 6.072, -15.991], [0.503, 6.046, -15.948], [3.003, 3.767, -15.719], [0.323, 8.886, -15.623], [-1.67, 3.815, -15.441], [2.606, 5.408, -13.881], [-5.708, 5.454, -13.846], [-1.586, 5.429, -13.63], [-3.794, 3.115, -13.528], [0.642, 3.154, -13.526], [-1.57, 8.274, -13.272], [3.201, 3.17, -11.435], [-0.057, 8.273, -11.438], [-3.187, 3.227, -11.375], [0.039, 3.228, -11.37], [3.097, 5.056, -11.331], [0.05, 10.158, -11.319], [-3.09, 5.086, -11.243], [-0.057, 5.079, -11.213], [4.717, 5.678, -10.511], [-1.576, 2.546, -10.526], [1.523, 7.654, -10.469], [1.546, 5.689, -10.448], [1.623, 2.552, -10.468], [-4.687, 5.687, -10.445], [-1.574, 7.643, -10.37], [-1.576, 5.691, -10.339], [-1.574, 3.184, -8.674], [4.718, 5.119, -8.626], [1.557, 8.303, -8.653], [1.587, 3.206, -8.653], [1.573, 5.097, -8.597], [-4.714, 5.097, -8.598], [-1.573, 8.326, -8.604], [-1.574, 5.071, -8.545], [-0.0, 0.583, -7.734], [3.146, 5.681, -7.732], [0.005, 5.673, -7.704], [-3.151, 5.673, -7.702], [0.002, 2.545, -7.735], [3.143, 7.642, -7.734], [0.003, 7.643, -7.701], [-3.149, 7.643, -7.701], [0.004, 5.099, -5.88], [-0.0, 3.206, -5.922], [-3.148, 5.099, -5.879], [-3.146, 3.206, -5.921], [3.148, 5.109, -5.893], [3.144, 3.216, -5.906], [-0.001, 0.012, -5.894], [0.001, 8.313, -5.906], [-1.573, 2.55, -4.994], [4.718, 5.681, -4.994], [1.573, 7.647, -4.994], [1.573, 5.681, -4.994], [1.573, 2.55, -4.994], [-4.718, 5.681, -4.994], [-1.573, 7.647, -4.994], [-1.573, 5.681, -4.994], [1.573, 5.109, -3.178], [1.573, 3.217, -3.178], [-1.573, 5.109, -3.178], [-1.573, 3.217, -3.178], [4.718, 5.109, -3.178], [-1.573, 8.314, -3.178], [-4.718, 5.109, -3.178], [1.573, 8.314, -3.178], [0.0, 2.55, -2.27], [0.0, 0.584, -2.27], [-3.145, 2.55, -2.27], [3.145, 5.681, -2.27], [3.145, 2.55, -2.27], [-3.145, 5.681, -2.27], [0.0, 7.647, -2.27], [0.0, 5.681, -2.27], [3.145, 5.109, -0.454], [3.145, 3.217, -0.454], [0.0, 5.109, -0.454], [0.0, 3.217, -0.454], [0.0, 0.012, -0.454], [0.0, 8.314, -0.454], [-3.145, 5.109, -0.454], [-3.145, 3.217, -0.454], [1.573, 2.55, 0.454], [-4.718, 5.681, 0.454], [-1.573, 2.55, 0.454], [4.718, 5.681, 0.454], [-1.573, 7.647, 0.454], [-1.573, 5.681, 0.454], [1.573, 7.647, 0.454], [1.573, 5.681, 0.454], [4.718, 5.109, 2.27], [-1.573, 8.314, 2.27], [1.573, 5.109, 2.27], [1.573, 3.217, 2.27], [-4.718, 5.109, 2.27], [1.573, 8.314, 2.27], [-1.573, 5.109, 2.27], [-1.573, 3.217, 2.27], [3.145, 2.55, 3.178], [-3.145, 5.681, 3.178], [0.0, 2.55, 3.178], [0.0, 0.584, 3.178], [0.0, 7.647, 3.178], [0.0, 5.681, 3.178], [-3.145, 2.55, 3.178], [3.145, 5.681, 3.178], [0.0, 0.012, 4.994], [0.0, 8.314, 4.994], [3.145, 5.109, 4.994], [3.145, 3.217, 4.994], [-3.145, 5.109, 4.994], [-3.145, 3.217, 4.994], [0.0, 5.109, 4.994], [0.0, 3.217, 4.994], [-1.572, 7.652, 5.893], [-1.571, 5.687, 5.893], [1.573, 2.554, 5.893], [-4.721, 5.687, 5.893], [1.575, 7.647, 5.896], [1.575, 5.685, 5.913], [-1.574, 2.549, 5.896], [4.715, 5.685, 5.913], [-1.567, 5.11, 7.685], [-4.723, 5.11, 7.686], [4.713, 5.112, 7.724], [1.58, 5.112, 7.723], [-1.57, 8.317, 7.722], [1.57, 3.219, 7.723], [1.582, 8.312, 7.736], [-1.582, 3.214, 7.734], [-3.145, 5.693, 8.564], [-0.007, 5.684, 8.61], [0.007, 0.586, 8.612], [-3.145, 7.665, 8.614], [0.0, 7.644, 8.611], [-0.001, 2.546, 8.611], [3.146, 5.674, 8.669], [3.146, 7.621, 8.629], [-3.142, 5.091, 10.319], [-0.038, 5.112, 10.407], [0.04, 10.21, 10.412], [3.145, 3.238, 10.455], [0.003, 3.219, 10.455], [-0.007, 8.317, 10.456], [3.147, 5.132, 10.522], [-3.144, 3.2, 10.523], [-1.627, 5.645, 11.306], [-4.658, 5.646, 11.304], [1.585, 2.511, 11.307], [-1.587, 7.61, 11.315], [1.515, 5.709, 11.359], [4.774, 5.708, 11.362], [1.545, 7.646, 11.361], [-1.544, 2.55, 11.374], [-3.156, 5.349, 13.24], [0.675, 5.438, 13.476], [5.579, 5.438, 13.492], [1.452, 2.69, 13.749], [-1.465, 7.777, 13.764], [-1.139, 3.116, 14.014], [1.119, 8.205, 14.005], [3.14, 4.158, 15.186], [3.135, 7.125, 16.123], [0.858, 2.274, 16.437], [-0.853, 7.384, 16.473], [0.946, 5.096, 16.706], [5.316, 5.119, 16.728], [-4.608, 4.593, 16.01], [-1.73, 4.607, 16.052], [-3.073, 6.307, 18.183], [1.236, 6.591, 18.652], [-1.421, 1.504, 18.682], [3.107, 4.263, 18.807], [-5.308, 4.345, 18.974], [-0.997, 4.388, 19.039], [1.052, 2.063, 19.378], [-1.131, 7.352, 19.636], [-3.214, 3.366, 20.901]]}, "structure_relaxed_in_r2scan": {"lattice_angstrom": [[6.291, 5.098, 0.0], [-6.291, 5.098, 0.0], [0.485, 0.349, 37.6]], "species": ["Ge", "Y", "Y", "Y", "Ge", "Ge", "Ge", "Ge", "Ge", "Ge", "Y", "Y", "Y", "N", "N", "N", "N", "Al", "Al", "Al", "Al", "N", "Ga", "Ga", "N", "Ga", "N", "Ga", "N", "N", "Al", "N", "N", "Al", "Al", "N", "Al", "N", "N", "N", "N", "Ga", "Ga", "Ga", "Ga", "Al", "N", "Al", "N", "Al", "N", "Al", "N", "Ga", "N", "Ga", "N", "Ga", "N", "Ga", "N", "Al", "N", "Al", "N", "Al", "N", "Al", "N", "Ga", "N", "Ga", "N", "Ga", "N", "Ga", "N", "Al", "N", "Al", "N", "Al", "N", "Al", "N", "Ga", "N", "Ga", "N", "Ga", "N", "Ga", "N", "Al", "N", "Al", "N", "Al", "N", "Al", "N", "Ga", "N", "Ga", "N", "Ga", "N", "Ga", "N", "Al", "N", "Al", "N", "Al", "N", "Al", "N", "Ga", "N", "Ga", "N", "Ga", "N", "Ga", "N", "Al", "Al", "Al", "Al", "N", "N", "N", "N", "N", "N", "N", "Ga", "Ga", "Ga", "N", "Ga", "Al", "Al", "Al", "N", "N", "N", "Al", "N", "N", "N", "Ga", "Ga", "N", "N", "Ga", "Ga", "Y", "Y", "Y", "Ge", "Ge", "Ge", "Ge", "Ge", "Y", "Y", "Y", "Ge", "Ge", "Ge", "Ge", "Ge", "Ge", "Ge", "Y", "Y", "Y", "Ge", "Ge", "Ge"], "cartesian_positions_angstrom": [[0.609, 3.302, -16.508], [-3.744, 6.012, -16.035], [4.724, 6.109, -15.984], [0.555, 6.077, -15.955], [3.03, 3.779, -15.69], [0.259, 8.913, -15.609], [-1.687, 3.847, -15.429], [2.588, 5.44, -13.855], [-5.709, 5.488, -13.83], [-1.557, 5.491, -13.596], [-3.799, 3.155, -13.537], [0.608, 3.187, -13.541], [-1.585, 8.322, -13.281], [3.206, 3.181, -11.402], [-0.054, 8.284, -11.41], [-3.187, 3.24, -11.365], [0.041, 3.238, -11.357], [3.087, 5.064, -11.339], [0.058, 10.166, -11.334], [-3.08, 5.102, -11.262], [-0.066, 5.096, -11.244], [4.718, 5.686, -10.506], [-1.575, 2.555, -10.537], [1.529, 7.659, -10.473], [1.538, 5.696, -10.435], [1.62, 2.558, -10.474], [-4.682, 5.695, -10.435], [-1.569, 7.646, -10.374], [-1.573, 5.697, -10.326], [-1.573, 3.189, -8.66], [4.718, 5.124, -8.642], [1.561, 8.309, -8.638], [1.586, 3.211, -8.638], [1.567, 5.104, -8.61], [-4.711, 5.104, -8.61], [-1.571, 8.33, -8.59], [-1.574, 5.077, -8.555], [0.0, 0.587, -7.73], [3.146, 5.684, -7.73], [0.005, 5.68, -7.694], [-3.15, 5.68, -7.693], [0.001, 2.548, -7.739], [3.144, 7.645, -7.738], [0.005, 7.647, -7.704], [-3.149, 7.648, -7.705], [0.003, 5.1, -5.886], [-0.0, 3.206, -5.913], [-3.149, 5.101, -5.886], [-3.145, 3.206, -5.913], [3.147, 5.11, -5.903], [3.144, 3.216, -5.897], [-0.002, 0.013, -5.904], [0.002, 8.314, -5.896], [-1.573, 2.55, -4.994], [4.718, 5.681, -4.994], [1.573, 7.647, -4.994], [1.573, 5.681, -4.994], [1.573, 2.55, -4.994], [-4.718, 5.681, -4.994], [-1.573, 7.647, -4.994], [-1.573, 5.681, -4.994], [1.573, 5.109, -3.178], [1.573, 3.217, -3.178], [-1.573, 5.109, -3.178], [-1.573, 3.217, -3.178], [4.718, 5.109, -3.178], [-1.573, 8.314, -3.178], [-4.718, 5.109, -3.178], [1.573, 8.314, -3.178], [0.0, 2.55, -2.27], [0.0, 0.584, -2.27], [-3.145, 2.55, -2.27], [3.145, 5.681, -2.27], [3.145, 2.55, -2.27], [-3.145, 5.681, -2.27], [0.0, 7.647, -2.27], [0.0, 5.681, -2.27], [3.145, 5.109, -0.454], [3.145, 3.217, -0.454], [0.0, 5.109, -0.454], [0.0, 3.217, -0.454], [0.0, 0.012, -0.454], [0.0, 8.314, -0.454], [-3.145, 5.109, -0.454], [-3.145, 3.217, -0.454], [1.573, 2.55, 0.454], [-4.718, 5.681, 0.454], [-1.573, 2.55, 0.454], [4.718, 5.681, 0.454], [-1.573, 7.647, 0.454], [-1.573, 5.681, 0.454], [1.573, 7.647, 0.454], [1.573, 5.681, 0.454], [4.718, 5.109, 2.27], [-1.573, 8.314, 2.27], [1.573, 5.109, 2.27], [1.573, 3.217, 2.27], [-4.718, 5.109, 2.27], [1.573, 8.314, 2.27], [-1.573, 5.109, 2.27], [-1.573, 3.217, 2.27], [3.145, 2.55, 3.178], [-3.145, 5.681, 3.178], [0.0, 2.55, 3.178], [0.0, 0.584, 3.178], [0.0, 7.647, 3.178], [0.0, 5.681, 3.178], [-3.145, 2.55, 3.178], [3.145, 5.681, 3.178], [0.0, 0.012, 4.994], [0.0, 8.314, 4.994], [3.145, 5.109, 4.994], [3.145, 3.217, 4.994], [-3.145, 5.109, 4.994], [-3.145, 3.217, 4.994], [0.0, 5.109, 4.994], [0.0, 3.217, 4.994], [-1.573, 7.652, 5.902], [-1.57, 5.689, 5.885], [1.573, 2.555, 5.901], [-4.721, 5.689, 5.884], [1.575, 7.647, 5.905], [1.575, 5.686, 5.905], [-1.575, 2.549, 5.904], [4.715, 5.686, 5.904], [-1.568, 5.113, 7.689], [-4.726, 5.113, 7.688], [4.711, 5.114, 7.726], [1.578, 5.115, 7.727], [-1.571, 8.318, 7.72], [1.569, 3.221, 7.719], [1.581, 8.314, 7.729], [-1.584, 3.217, 7.728], [-3.148, 5.7, 8.551], [-0.007, 5.691, 8.6], [0.005, 0.592, 8.6], [-3.146, 7.668, 8.626], [0.002, 7.648, 8.624], [-0.005, 2.55, 8.621], [3.145, 5.682, 8.654], [3.145, 7.627, 8.646], [-3.15, 5.098, 10.318], [-0.041, 5.122, 10.416], [0.036, 10.22, 10.414], [3.144, 3.251, 10.45], [-0.004, 3.228, 10.437], [-0.002, 8.324, 10.444], [3.147, 5.144, 10.523], [-3.148, 3.205, 10.506], [-1.635, 5.671, 11.279], [-4.663, 5.667, 11.287], [1.576, 2.537, 11.325], [-1.584, 7.631, 11.328], [1.517, 5.71, 11.346], [4.774, 5.714, 11.347], [1.546, 7.658, 11.396], [-1.548, 2.569, 11.402], [-3.131, 5.41, 13.22], [0.774, 5.42, 13.502], [5.573, 5.442, 13.488], [1.384, 2.672, 13.754], [-1.383, 7.785, 13.77], [-1.193, 3.128, 13.958], [1.203, 8.198, 13.962], [3.198, 4.182, 15.211], [3.168, 7.129, 16.125], [0.827, 2.259, 16.422], [-0.755, 7.403, 16.448], [0.986, 5.088, 16.684], [5.299, 5.125, 16.713], [-4.547, 4.604, 15.96], [-1.754, 4.619, 16.026], [-3.059, 6.337, 18.124], [1.328, 6.598, 18.618], [-1.558, 1.528, 18.658], [3.11, 4.225, 18.77], [-5.362, 4.358, 18.943], [-0.963, 4.396, 18.977], [0.983, 2.042, 19.328], [-1.119, 7.308, 19.543], [-3.221, 3.408, 20.83]]}}], "notes_on_the_results": {"notes": ["the search could add or remove atoms at the chemical potentials given, as if from a reservoir, and the interface energy includes what that gained; had the two crystals been their only source, with pure elements left over or the alloy's proportions shifted, the same cells would give 0.95 J/m², or less if those elements reacted in turn"]}, "run_times": ["structure search with the learned potential PET-MAD, 2 runs (181 atoms): 656 to 659 s each on 16 vCPUs (Intel Xeon).", "r²SCAN relaxation in our DFT code, 2 runs (181 atoms): 254 to 642 s each on 16 vCPUs (AMD EPYC, Intel Xeon).", "r²SCAN single point in our DFT code (181 atoms): 1,196 s on 16 vCPUs (Intel Xeon).", "r²SCAN single point in our DFT code (181 atoms): 219 s on 16 vCPUs (Intel Xeon)."]}